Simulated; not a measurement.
{"formula": "EuGeRuO6", "space_group": "P312", "property": "a calculation that gave no result", "of": {"calculation": "Bader's analysis"}, "method": {"name": "Bader's analysis, for the crystal as relaxed in r²SCAN", "program": "dft"}, "notes": ["The remaining notes are on the crystal's structure and ground state.", "r²SCAN puts Eu's filled 4f levels too high, which narrows the gap of a compound of divalent Eu or closes it, and its volume can be 5% too small. It also binds trivalent Eu too weakly, by about 0.6 eV for each Eu atom beyond its usual error, in our test against measurement.", "Beside the open 4f shell of trivalent Ce, Eu or Yb, the gap in r²SCAN usually opens at the 4f levels, and was 4 to 8 times too narrow in our tests on five oxides.", "r²SCAN can choose the wrong magnetic order, or give one to a crystal that really has none."], "caution": "The crystal's structure or ground state is in some doubt; see the notes after the results.", "structure": {"cell": {"a": 5.053, "c": 5.011}, "sites": [["Eu", "1a", 0, 0, 0], ["Ge", "1d", "1/3", "2/3", 0.5], ["Ru", "1f", "2/3", "1/3", 0.5], ["O", "6l", 0.0072, 0.3724, 0.7105]], "relaxed_in": "r²SCAN", "starting_structure": "a calculated one, made by putting other elements into a structure from the Materials Project or the Crystallography Open Database and relaxing it with the learned potential PET-OMat"}, "ground_state": {"method": "r²SCAN", "program": "dft", "energy_above_hull_meV_per_atom": 0, "magnetic_order": "antiferromagnetic"}, "notes_on_the_results": {"notes": ["The DFT code has no result, since this run didn't finish.", "The remaining notes are on the crystal's structure and ground state.", "Its Eu has a moment of about 6 μB, which marks it as trivalent, or nearly so. The real trivalent ion has no moment in its ground state, since its orbital moment, which is left out here, cancels its spin. r²SCAN also puts its one empty majority-spin 4f level at or just above the Fermi level, which closes any real gap or makes it far too narrow.", "In its magnetic order, a distortion strains the crystal by up to 0.4% and shifts atoms by up to 0.02 Å, which is averaged out in the structure that is given.", "The ground state leaves out spin–orbit coupling, which is strong on Ru, and can change or remove the moments, and with them the order and any gap."]}, "run_times": {"this_calculation": ["r²SCAN single point with Bader charges, with its SCF unconverged (36 atoms, 128 k-points, spin-polarised): 30 min on 16 vCPUs (Intel Xeon).", "r²SCAN single point with Bader charges, unfinished (36 atoms, 128 k-points, spin-polarised): 5.0 h on 32 vCPUs (Intel Xeon).", "Together these used 168 vCPU-hours."]}}